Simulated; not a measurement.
{"conductor": "Ru (hcp)", "grain_boundary": "asymmetric 70° boundary (10 -6 -4 1)/(8 -6 -2 -9)", "guest": "H", "series": ["H at the asymmetric 70° boundary (10 -6 -4 1)/(8 -6 -2 -9) of Ru (hcp)", "7.94 guests per nm² at the asymmetric 70° boundary (10 -6 -4 1)/(8 -6 -2 -9) of Ru (hcp)"], "method_of_the_energies": "Plane-wave PAW DFT in our DFT code, at 0 K, without vibrations or spin–orbit coupling. The periodic cell has 252 atoms, and two boundaries about 16 Å apart, which an inversion makes alike. r²SCAN relaxed its atoms (to 0.015 eV/Å, on a coarser mesh, and without the program's test for saddles) and its third vector. The energies are single points on a mesh of 20 k-points in the whole zone, in a single layer along the normal, with a Gaussian smearing of 0.15 eV extrapolated to none, and with the search for lower electronic states on. Those in PBEsol and RPBE are on r²SCAN's structures, scaled evenly to each method's own bulk volume. The plane waves fade out smoothly around 540 eV in r²SCAN, 510 eV in PBEsol and 510 eV in RPBE. The segregation energy is the mean cost of moving a guest to the boundary from the perfect crystal, so a negative one favours the boundary. In the perfect crystal the guest has the lowest of 3 forms that r²SCAN relaxed, in holes that a learned potential proposed or in an atom's place. That cell is fixed, and has 144 sites and 66 k-points. Any of the host's atoms that are gained or lost count at the bulk's energy. The clean boundary has the same cutoffs and k-points.", "method_of_the_resistance": "Landauer transmission at zero bias between two semi-infinite perfect crystals, from plane-wave PAW DFT in our DFT code, in r²SCAN, PBEsol and LAK (the meta-GGA of Lebeda, Aschebrock and Kümmel), all on one structure. The junction's potential comes from a slab of 351 atoms, with about 15 Å or more of each crystal, k-points that span 38 Å or more, a Gaussian smearing of 0.1 eV and no search for lower electronic states. Each crystal's potential comes from a bulk run of its own. The plane waves fade out smoothly around 540 eV in r²SCAN, 510 eV in PBEsol and 570 eV in LAK. The conductance per area, G, is averaged over the electrons' energies at 300 K, with the atoms at rest, and is summed over 52 inequivalent k-points in r²SCAN, on a fixed mesh of 10×10. With G₁ and G₂ the perfect crystals' ballistic conductances, the specific resistance is 1/G − (1/G₁ + 1/G₂)/2, a formula that takes the arriving electrons' directions to be randomised. 1 fΩ m² is 10⁻¹⁵ Ω m². The junction is one boundary of the periodic cell, cut midway to the next on each side, and not relaxed again. The program's second, refined self-consistent run was left out.", "structure_found_by": "The clean boundary is the lowest that r²SCAN relaxed after a search on learned potentials. Each of its repeats was given 8 guests. 2 independent searches, and one more from their best, made 2,297 trials on the learned NEP89 and PET-MAD-XS, many with annealing, that varied the guests' places and the host's atoms. The learned PET-MAD ranked the best, and another learned potential annealed the lowest again. r²SCAN relaxed 12 candidates, and this is the lowest that ended soundly, as the relaxation's mesh ranked them. No larger repeat was tried, and the search kept the boundary to a layer about 10 Å thick. The host could rebuild, so the added resistance includes any change of the host's own form, and the segregation energy any gain that the clean boundary's search had missed.", "tests": "For three lone O and C atoms at such boundaries in Ru and Cu, finer meshes at the boundary changed the segregation energy by at most 0.025 eV (2.5%). A finer sum over k-points, with 15 Å of each crystal in place of 11, changed the added resistance by at most 3% of itself. Thicker grains weren't tested with a guest. Without one, grains about 1.7 times as thick changed the resistance by 7% in MoSi2, by 4% in Cu and by under 2% in seven other conductors. On 15 ordered grain boundaries in 11 conductors, 25 Å of each crystal in the slab changed the resistance by at most 0.5%. As a second code, SIESTA with TBtrans repeated 21 of our smaller general boundaries and faults in PBEsol, on the same structures and by the same formula. Of those, 9 had guests, and all were drawn at random. Our DFT code's whole resistance differed from SIESTA's by a median 0.9%, and by at most 19%.", "lab_check": "We found no usable measurement of what a known amount of an impurity adds to a boundary's resistance. On elemental metals' clean boundaries this method missed its lab check, as in earlier studies, since real polycrystals resisted up to several times as much. These energies haven't been compared with measurements.", "geometry": {"chosen": "At random, from the boundaries with unlike planes on the two sides that fit a small periodic cell, are turned by over 15° and lie over 10° from a symmetric one. It stands for a general boundary, but isn't a draw from a real film's.", "lower grain": {"plane": "(10 -6 -4 1)", "along_x": "[0 -1 1 -2]"}, "upper grain": {"plane": "(8 -6 -2 -9)", "along_x": "[-2 -5 7 0]"}, "disorientation_deg": 70, "that_smallest_equivalent_rotation's_axis_from_the_boundary's_normal_deg": 36, "largest_strain_of_either_grain_in_the_plane_percent": 0.14, "r²SCAN_lattice_constants_A": [2.704, 2.704, 4.262]}, "doubts": ["Some of these results are doubtful; see the notes after them."], "guests_per_nm2": 7.94, "segregation_energy_eV": {"r²SCAN": -0.36, "PBEsol": -0.34, "RPBE": -0.32}, "resistance": {"r²SCAN": {"specific_resistance_fOhm_m2": 0.845, "conductance_per_fOhm_m2": 0.6762, "perfect_crystal's_ballistic_conductance_per_fOhm_m2": {"lower grain": 1.48, "upper grain": 1.69}, "percent_of_channels_reflected": {"lower grain": 54.4, "upper grain": 59.9}, "percent_that_must_reflect_for_want_of_a_channel_at_the_same_wavevector_of_this_cell": {"lower grain": 0.0, "upper grain": 12.0}, "change_in_the_resistance_on_every_other_k_point_percent": 0.4}, "PBEsol": {"specific_resistance_fOhm_m2": 0.842, "conductance_per_fOhm_m2": 0.6763, "perfect_crystal's_ballistic_conductance_per_fOhm_m2": {"lower grain": 1.48, "upper grain": 1.68}, "percent_of_channels_reflected": {"lower grain": 54.2, "upper grain": 59.7}, "percent_that_must_reflect_for_want_of_a_channel_at_the_same_wavevector_of_this_cell": {"lower grain": 0.0, "upper grain": 13.0}, "change_in_the_resistance_on_every_other_k_point_percent": 0.2}, "LAK": {"specific_resistance_fOhm_m2": 0.858, "conductance_per_fOhm_m2": 0.6708, "perfect_crystal's_ballistic_conductance_per_fOhm_m2": {"lower grain": 1.48, "upper grain": 1.69}, "percent_of_channels_reflected": {"lower grain": 54.8, "upper grain": 60.2}, "percent_that_must_reflect_for_want_of_a_channel_at_the_same_wavevector_of_this_cell": {"lower grain": 0.0, "upper grain": 12.0}, "change_in_the_resistance_on_every_other_k_point_percent": 0.4}}, "its_range_across_methods_as_percent_of_their_mean": 1.9, "resistivity_that_one_such_boundary_across_a_line_every_10_nm_would_add_uOhm_cm": {"r²SCAN": 8.45, "PBEsol": 8.42, "LAK": 8.58}, "the_clean_boundary": {"r²SCAN_energy_J_m2": 2.21, "specific_resistance_fOhm_m2": {"r²SCAN": 0.76, "PBEsol": 0.763, "LAK": 0.765}}, "added_resistance": {"fOhm_m2": {"r²SCAN": 0.086, "PBEsol": 0.079, "LAK": 0.093}, "as_percent_of_the_clean": {"r²SCAN": 11.3, "PBEsol": 10.4, "LAK": 12.1}, "agreement": "Every method has the resistance rise.", "fOhm_m2_on_every_other_k_point": {"r²SCAN": 0.086, "PBEsol": 0.08, "LAK": 0.093}}, "the_boundary": {"about": "In r²SCAN, against the perfect crystal with as many atoms. An atom is disturbed if its dozen or so nearest neighbours lie, as a root mean square, over 0.26 Å from their places on either side. Those counts, the distances and the holes are of the host's atoms alone. A guest's neighbours reach to 1.25 times its shortest bond to another element, allowing for the atoms' sizes.", "guests": [{"height_over_the_boundary's_plane_A": 1.2, "neighbours_A": [["Ru", 1.8], ["Ru", 1.89], ["Ru", 2.02], ["Ru", 2.19]], "Voronoi_volume_A3": 9.7, "Bader_charge_e": -0.22}, {"height_over_the_boundary's_plane_A": -0.7, "neighbours_A": [["Ru", 1.85], ["Ru", 1.89], ["Ru", 1.97], ["Ru", 2.05], ["Ru", 2.07]], "Voronoi_volume_A3": 8.5, "Bader_charge_e": -0.23}, {"height_over_the_boundary's_plane_A": 0.5, "neighbours_A": [["Ru", 1.87], ["Ru", 1.92], ["Ru", 1.93], ["Ru", 2.0]], "Voronoi_volume_A3": 9.4, "Bader_charge_e": -0.23}, {"height_over_the_boundary's_plane_A": 0.9, "neighbours_A": [["Ru", 1.84], ["Ru", 1.92], ["Ru", 2.03], ["Ru", 2.15]], "Voronoi_volume_A3": 9.4, "Bader_charge_e": -0.27}, {"height_over_the_boundary's_plane_A": -0.4, "neighbours_A": [["Ru", 1.86], ["Ru", 1.86], ["Ru", 1.95], ["Ru", 2.12]], "Voronoi_volume_A3": 9.0, "Bader_charge_e": -0.23}, {"height_over_the_boundary's_plane_A": 0.3, "neighbours_A": [["Ru", 1.82], ["Ru", 1.89], ["Ru", 1.95]], "Voronoi_volume_A3": 9.3, "Bader_charge_e": -0.22}, {"height_over_the_boundary's_plane_A": 0.9, "neighbours_A": [["Ru", 1.87], ["Ru", 1.9], ["Ru", 1.96], ["Ru", 2.03]], "Voronoi_volume_A3": 9.4, "Bader_charge_e": -0.22}, {"height_over_the_boundary's_plane_A": -0.9, "neighbours_A": [["Ru", 1.85], ["Ru", 1.9], ["Ru", 1.98], ["Ru", 2.12]], "Voronoi_volume_A3": 9.4, "Bader_charge_e": -0.23}], "the_guest_in_the_bulk": {"sort": "an added atom", "neighbours_A": [["Ru", 1.93], ["Ru", 1.93], ["Ru", 1.93], ["Ru", 1.93], ["Ru", 1.93], ["Ru", 1.93]], "Voronoi_volume_A3": 7.2, "Bader_charge_e": -0.23}, "with_the_guests": {"repeat's_area_A2": 100.7, "excess_volume_A3_per_A2": 0.44, "disturbed_atoms_per_nm2": 33.8, "thickness_of_their_layer_A": 6.0, "change_in_pairs_within_3.24_A_per_nm2": {"Ru–Ru": -19.9}, "shortest_distances_A": {"Ru–Ru": {"here": 2.4, "in_the_bulk": 2.64}}, "roomiest_hole's_distance_to_its_atoms_A": {"here": 2.21, "in_the_bulk": 1.89}}, "clean": {"repeat's_area_A2": 100.7, "excess_volume_A3_per_A2": 0.29, "disturbed_atoms_per_nm2": 38.7, "thickness_of_their_layer_A": 6.9, "change_in_pairs_within_3.24_A_per_nm2": {"Ru–Ru": -16.9}, "shortest_distances_A": {"Ru–Ru": {"here": 2.39, "in_the_bulk": 2.64}}, "roomiest_hole's_distance_to_its_atoms_A": {"here": 2.11, "in_the_bulk": 1.89}}}, "structure": {"repeat_in_the_plane_A": [[9.7382, 0.0, 0.0], [4.1066, 10.3436, 0.0]], "lower_crystal": {"fills_the_heights_below_A": -0.134, "vectors_A": [[-9.7382, 0.0, 0.0], [-4.1066, -10.3436, 0.0], [-3.7427, -2.0334, 0.2681]], "atoms_A": [["Ru", 5.054, 1.687, -1.586], ["Ru", 3.558, 0.169, -0.022]]}, "atoms_between_A": [["Ru", 3.565, 0.166, -0.017], ["Ru", 10.28, 10.178, 0.017], ["Ru", 3.917, 8.477, 0.253], ["Ru", 6.544, 8.14, 0.301], ["Ru", 9.912, 6.449, 0.526], ["Ru", 2.801, 6.114, 0.555], ["Ru", 6.173, 4.413, 0.784], ["Ru", 8.792, 4.072, 0.812], ["Ru", 2.444, 2.377, 1.038], ["Ru", 5.058, 2.037, 1.08], ["Ru", 8.416, 0.344, 1.295], ["Ru", 1.316, 0.002, 1.36], ["Ru", 8.787, 8.668, 1.602], ["Ru", 11.404, 8.317, 1.642], ["Ru", 5.04, 6.635, 1.876], ["Ru", 7.668, 6.286, 1.92], ["Ru", 11.051, 4.6, 2.103], ["Ru", 3.931, 4.254, 2.147], ["Ru", 7.303, 2.547, 2.389], ["Ru", 9.938, 2.206, 2.404], ["Ru", 3.553, 0.525, 2.681], ["Ru", 6.172, 0.18, 2.739], ["Ru", 3.916, 8.835, 2.938], ["Ru", 6.544, 8.502, 2.989], ["Ru", 9.915, 6.816, 3.227], ["Ru", 2.782, 6.48, 3.25], ["Ru", 8.808, 4.412, 3.455], ["Ru", 6.19, 4.753, 3.474], ["Ru", 2.441, 2.727, 3.734], ["Ru", 5.056, 2.392, 3.767], ["Ru", 8.446, 0.667, 3.974], ["Ru", 1.327, 0.348, 4.03], ["Ru", 11.363, 8.695, 4.322], ["Ru", 8.764, 9.014, 4.351], ["Ru", 5.053, 6.962, 4.514], ["Ru", 7.66, 6.653, 4.543], ["Ru", 3.943, 4.62, 4.78], ["Ru", 11.053, 4.931, 4.786], ["Ru", 9.946, 2.565, 5.018], ["Ru", 7.328, 2.889, 5.063], ["Ru", 3.531, 0.843, 5.376], ["Ru", 6.178, 0.56, 5.401], ["Ru", 3.929, 9.109, 5.533], ["Ru", 6.594, 8.773, 5.798], ["Ru", 12.44, 6.84, 5.909], ["Ru", 9.895, 7.191, 5.925], ["Ru", 8.807, 4.852, 6.016], ["Ru", 6.196, 5.261, 6.22], ["Ru", 5.049, 2.912, 6.309], ["Ru", 2.374, 3.06, 6.448], ["Ru", 8.494, 0.897, 6.532], ["H", 6.208, 7.048, 6.685], ["Ru", 1.306, 0.61, 6.724], ["H", 4.925, 0.925, 6.881], ["Ru", 8.801, 9.452, 7.136], ["H", 5.267, 9.155, 7.17], ["Ru", 11.521, 8.894, 7.178], ["Ru", 3.753, 5.114, 7.234], ["Ru", 10.867, 5.176, 7.485], ["Ru", 9.745, 2.791, 7.524], ["Ru", 7.776, 7.104, 7.754], ["H", 3.165, 7.939, 7.866], ["Ru", 6.992, 2.287, 7.912], ["H", 12.703, 10.196, 8.136], ["Ru", 8.084, 4.605, 8.287], ["Ru", 4.355, 1.842, 8.434], ["H", 10.31, 9.622, 8.476], ["H", 7.875, 10.323, 8.549], ["Ru", 5.226, 6.845, 8.55], ["Ru", 6.34, 9.255, 8.683], ["Ru", 5.562, 4.233, 8.697], ["H", 9.108, 7.763, 8.771], ["Ru", 1.756, 1.6, 8.958], ["Ru", 12.257, 6.556, 9.087], ["Ru", 2.845, 3.899, 9.2], ["Ru", 8.882, 1.226, 9.365], ["Ru", 3.656, 8.918, 9.401], ["Ru", 9.632, 6.168, 9.646], ["Ru", 10.051, 3.578, 9.847], ["Ru", 10.773, 8.585, 9.923], ["Ru", 6.254, 0.855, 9.937], ["Ru", 6.964, 5.829, 10.206], ["Ru", 7.39, 3.159, 10.32], ["Ru", 8.12, 8.184, 10.476], ["Ru", 3.638, 0.446, 10.52], ["Ru", 4.393, 5.484, 10.684], ["Ru", 4.758, 2.798, 10.808], ["Ru", 1.045, 0.092, 10.954], ["Ru", 5.519, 7.869, 10.976], ["Ru", 11.542, 5.112, 11.267], ["Ru", 2.163, 2.469, 11.402], ["Ru", 12.621, 7.504, 11.524], ["Ru", 12.256, 10.067, 11.525], ["Ru", 8.894, 4.746, 11.825], ["Ru", 9.276, 2.094, 11.885], ["Ru", 9.62, 9.686, 12.064], ["Ru", 10.023, 7.109, 12.082], ["Ru", 6.268, 4.362, 12.362], ["Ru", 6.644, 1.701, 12.392], ["Ru", 7.004, 9.326, 12.6], ["Ru", 7.389, 6.747, 12.621], ["Ru", 3.659, 3.988, 12.891], ["Ru", 4.03, 1.352, 12.949], ["Ru", 4.386, 8.973, 13.135], ["Ru", 4.766, 6.368, 13.164], ["Ru", 10.759, 3.627, 13.437], ["Ru", 1.402, 0.987, 13.465], ["Ru", 11.511, 8.607, 13.669], ["Ru", 11.888, 5.998, 13.721], ["Ru", 8.138, 3.247, 13.951], ["Ru", 8.52, 0.624, 13.998], ["Ru", 8.889, 8.232, 14.21], ["Ru", 9.262, 5.632, 14.264], ["Ru", 5.522, 2.877, 14.487], ["Ru", 5.9, 0.253, 14.532], ["Ru", 6.264, 7.868, 14.746], ["Ru", 6.64, 5.261, 14.794], ["Ru", 2.899, 2.513, 15.028], ["Ru", 7.381, 10.225, 15.066], ["Ru", 3.646, 7.502, 15.28], ["Ru", 4.022, 4.894, 15.328], ["Ru", 10.017, 2.143, 15.559], ["Ru", 4.764, 9.864, 15.602], ["Ru", 10.76, 7.135, 15.818], ["Ru", 11.137, 4.525, 15.867], ["Ru", 7.397, 1.768, 16.098], ["Ru", 11.881, 9.497, 16.14]], "upper_crystal": {"fills_the_heights_above_A": 16.247, "vectors_A": [[-9.7382, 0.0, 0.0], [-4.1066, -10.3436, 0.0], [0.7426, 4.988, 0.2679]], "atoms_A": [["Ru", 8.137, 6.762, 16.359], ["Ru", 8.515, 4.146, 16.404]]}}, "notes_on_the_results": {"doubts": ["The host has changed its form, which the added resistance includes. With the guests taken out again, r²SCAN relaxes it to 0.50 eV a repeat above the clean form, where it has 0.734 fΩ m² against the clean form's 0.76.", "Fewer than two of the independent searches ended on a form that r²SCAN puts within 0.03 J/m² of this one, so a lower one may well exist."]}, "run_times": ["search for the boundary's low forms, on the learned potentials NEP89, PET-MAD-XS and PET-MAD, 3 runs: 3,717 to 3,804 s each on 32 vCPUs (AMD EPYC, Intel Xeon).", "anneals by molecular dynamics, and relaxations with a learned potential, and not DFT (252 atoms): 580 s on one shared H100.", "r²SCAN relaxation of a form of the boundary, in our DFT code, 12 runs (252 atoms): 22 to 52 s each on one H100.", "r²SCAN single points of the grains' perfect crystals, in our DFT code, 2 runs (2 atoms): 10 to 12 s each on one H200.", "r²SCAN relaxation of the clean boundary, in our DFT code (236 atoms): 16 s on one H200.", "relaxations of the guest in the perfect crystal's holes, on the learned potential PET-MAD (145 atoms): 96 s on 32 vCPUs (AMD EPYC).", "r²SCAN relaxation of the guest in the perfect crystal, in our DFT code, 3 runs (144 to 145 atoms): 14 to 18 s each on one H200.", "r²SCAN single point of the perfect supercell, in our DFT code (144 atoms): 56 s on 16 vCPUs (AMD EPYC).", "r²SCAN single point of the guest in the perfect crystal, in our DFT code (145 atoms): 90 s on one H200.", "r²SCAN single point of the perfect supercell, in our DFT code (144 atoms): 72 s on one H200.", "PBEsol relaxation of the bulk, in our DFT code (2 atoms): 8 s on 16 vCPUs (AMD EPYC).", "PBEsol single point of the guest in the perfect crystal, in our DFT code (145 atoms): 52 s on one H200.", "PBEsol single point of the perfect supercell, in our DFT code (144 atoms): 40 s on one H200.", "RPBE relaxation of the bulk, in our DFT code (2 atoms): 9 s on 16 vCPUs (AMD EPYC).", "RPBE single point of the guest in the perfect crystal, in our DFT code (145 atoms): 69 s on one H200.", "RPBE single point of the perfect supercell, in our DFT code (144 atoms): 44 s on one H200.", "r²SCAN single point of the bicrystal with its guests, in our DFT code (252 atoms): 98 s on one H100.", "PBEsol single point of the bicrystal with its guests, in our DFT code (252 atoms): 51 s on one H100.", "PBEsol single points of the grains' perfect crystals, in our DFT code (2 atoms): 13 s on one H200.", "RPBE single point of the bicrystal with its guests, in our DFT code (252 atoms): 54 s on one H100.", "RPBE single points of the grains' perfect crystals, in our DFT code (2 atoms): 9 s on one H200.", "r²SCAN single point of the bicrystal, in our DFT code (236 atoms): 90 s on one H200.", "PBEsol single point of the bicrystal, in our DFT code (236 atoms): 50 s on one H200.", "RPBE single point of the bicrystal, in our DFT code (236 atoms): 46 s on one H200.", "r²SCAN transmission in our DFT code, 2 runs (343 to 351 atoms): 345 to 346 s each on one H100.", "PBEsol transmission in our DFT code (351 atoms): 327 s on one H100.", "LAK transmission in our DFT code (351 atoms): 368 s on one H100.", "r²SCAN transmission in our DFT code (343 atoms): 297 s on one H200.", "PBEsol transmission in our DFT code (343 atoms): 279 s on one H200.", "LAK transmission in our DFT code (343 atoms): 324 s on one H200.", "r²SCAN relaxation of the boundary with its guests taken out again, in our DFT code (236 atoms): 23 s on one H100."]}